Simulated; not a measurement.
{"formula": "RbAgBrF", "space_group": "P-6m2", "property": "spin–orbit splittings at the band edges", "method": {"name": "r²SCAN with spin–orbit coupling", "program": "dft", "known_error": "In our tests on 11 semiconductors with no atom heavier than tellurium, r²SCAN's split-off energies were typically 5% under the measured ones (in Carrier and Wei, arXiv:cond-mat/0403409), while its gaps are usually too narrow, and its spin splittings have had only one test against measurement (Sakano et al., arXiv:1205.3005)."}, "notes": ["The bands, and so the gap, were made self-consistent with spin–orbit coupling, with no atom moved.", "The remaining notes are on the crystal's structure and ground state.", "r²SCAN+rVV10 puts Cu's and Ag's filled d levels too high, so such a compound's gap is typically 1 to 2 eV too narrow, and can close."], "structure": {"cell": {"a": 4.751, "c": 4.805}, "sites": [["Rb", "1a", 0, 0, 0], ["Ag", "1d", "1/3", "2/3", 0.5], ["Br", "1f", "2/3", "1/3", 0.5], ["F", "1c", "1/3", "2/3", 0]], "relaxed_in": "r²SCAN+rVV10", "starting_structure": "a calculated one from the Alexandria database"}, "values": {"r²SCAN_gap_without_the_coupling_eV": 1.76, "r²SCAN_gap_with_the_coupling_eV": 1.71, "valence_top_at": "H", "conduction_bottom_at": "Γ", "valence_spin_splitting_meV": 72, "conduction_spin_splitting_meV": 0, "conduction_spin_splitting_coefficient_α_eV_Å": "under 0.05"}, "ground_state": {"method": "r²SCAN+rVV10", "program": "dft", "energy_above_hull_meV_per_atom": 32, "magnetic_order": "none"}, "notes_on_the_results": {"notes": ["Without the coupling, neither edge is a threefold level that lies clear of the other bands, so no split-off energy is given.", "Spins at the valence edge: the band's two branches lie 72 meV apart, with their spins along [0 0 1]. The edge is a valley away from the k-points at which time reversal makes them meet, so it has no linear coefficient. Of such points the band comes nearest to the edge at L, 170 meV lower, near which its branches part by 2αk, with α of 0.16 eV Å along [0 1 0] and next to nothing across it.", "Spins at the conduction edge: the band's two branches lie within 1 meV of each other. Near Γ they have no splitting that is linear in k, or one with a coefficient under 0.05 eV Å.", "The remaining notes are on the crystal's structure and ground state.", "The crystal's relaxation began in space group Cm with 4 atoms in the primitive cell, and ended within 0.03 Å of the higher symmetry of space group P-6m2."]}, "run_times": {"this_property": ["r²SCAN single point, 2 runs (4 atoms): 5 s (90 k-points) and 13 s (448 k-points) on 4 vCPUs (Intel Xeon).", "r²SCAN single point with band energies, 2 runs (4 atoms, 90 k-points): 6 s (bands at 11 k-points) and 12 s (bands at 109 k-points) on 4 vCPUs (Intel Xeon).", "r²SCAN+SOC single point with band energies (4 atoms, 90 k-points, with a search for the band edges over many further k-points): 6 s on 16 vCPUs (AMD EPYC).", "Together these used 4.0 vCPU-minutes."]}}